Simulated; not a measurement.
{"formula": "Zn3P2", "space_group": "P4_2/nmc", "property": "the elastic constants, and the bulk, shear and Young's moduli, in HSE06", "method": {"name": "small strains in HSE06, starting from the crystal as relaxed in HSE06", "program": "dft", "run_in": "HSE06", "as_run": ["The DFT code strained the relaxed crystal in HSE06. Its stresses are corrected for a coarse k-mesh by runs of r²SCAN."], "in_general": "The crystal is relaxed in HSE06, with D3 dispersion if its ground state is in HSE06+D3 or has layers, chains or molecules, and strained slightly along each independent direction, in its magnetic order. Each cell's atoms are relaxed on a coarse k-mesh, and r²SCAN's change of stress on a fine one corrects for that, except in magnetic, correlated or nearly gapless insulators. The moduli are Hill's means at 0 K. The DFT code relaxes the crystal and each strained cell's atoms, and gives the stresses. Our own scripts combine them and fit the constants."}, "notes": ["The DFT code strained the relaxed crystal in HSE06. Its stresses are corrected for a coarse k-mesh by runs of r²SCAN."], "structure": {"origin_choice": 2, "cell": {"a": 8.097, "c": 11.409}, "sites": [["Zn", "8g", 0.25, 0.0339, 0.1347], ["Zn", "8g", 0.25, 0.5031, 0.3975], ["Zn", "8g", 0.25, 0.5339, 0.8563], ["P", "4c", 0.75, 0.25, 0.003], ["P", "4d", 0.25, 0.25, 0.4948], ["P", "8f", 0.0045, 0.9955, 0.25]], "relaxed_in": "HSE06", "starting_structure": "a measured one from the Crystallography Open Database"}, "values": {"bulk_modulus_in_HSE06_in_GPa": 68, "shear_modulus_in_HSE06_in_GPa": 39, "Young's_modulus_in_HSE06_in_GPa": 97}, "notes_on_the_results": {"notes": ["Elastic constants in GPa (atoms relaxed under strains of about 1%, x along a and y in the plane of a and b): C₁₁ = 130, C₁₂ = 28.9, C₁₃ = 47.3, C₃₃ = 108, C₄₄ = 41.8, C₆₆ = 31.1.", "A polycrystal, by Hill's mean: bulk modulus 68.4 GPa, shear modulus 38.6 GPa, Young's modulus 97.5 GPa, Poisson's ratio 0.26.", "Held at HSE06's lattice and not its own, and with its atoms relaxed, r²SCAN gives a bulk modulus of 65.4 GPa and a shear modulus of 37.9 GPa."]}, "run_times": {"this_calculation": ["r²SCAN relaxation in a fixed cell for the elastic constants, 5 runs (40 atoms, 72 k-points): from 99 s (4 steps) to 3.6 min (7 steps) on 16 vCPUs (AMD EPYC), summing to 12 min.", "HSE06 relaxation in a fixed cell for the elastic constants, 4 runs (40 atoms, 4 k-points): from 5.1 min (6 steps) to 21 min (10 steps) on 16 vCPUs, summing to 45 min.", "r²SCAN single point for the elastic constants, 4 runs (40 atoms, 4 k-points): 17 to 22 s each on 4 vCPUs (AMD EPYC), summing to 78 s.", "r²SCAN single point for the elastic constants, 4 runs (40 atoms, 72 k-points): 21 to 32 s each on 16 vCPUs (AMD EPYC), summing to 1.8 min.", "Together these used 16 vCPU-hours."]}}